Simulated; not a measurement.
{"formula": "Ca4Ta6O19", "space_group": "I23", "property": "Pockels effect", "method": {"name": "r²SCAN perturbation theory for χ⁽²⁾, the Raman tensors, the Born charges and the vibrations at Γ, in a clamped cell at 0 K and at low optical frequency", "program": "The DFT code, with our own scripts for combining those by Veithen, Gonze and Ghosez's formula", "known_error": "In our tests on ten bulk crystals with gaps over 1.5 eV in r²SCAN, a main entry was typically 16% from the measured one and 0.6 to 1.3 times it, but three or four times off against films of AlN and GaN, and other entries were rougher."}, "notes": ["r is in Voigt's notation, with x, y and z along a, b and c. Symmetry gives the entries that aren't listed, and all change sign in the inverted crystal.", "Each largest value is over all polarisations of the light and directions of the field. The field's sense, which isn't given, is the one that makes r positive, and its parts' signs follow that.", "A field E changes the refractive index n by −n³rE/2.", "A direction in square brackets is a lattice vector's.", "The values leave out spin–orbit coupling.", "The remaining notes are on the crystal's structure and ground state.", "In a wide-gap oxide of Ti, V, Nb, Ta, Mo or W, the gap in r²SCAN is typically 0 to 15% below the measured edge of absorption, by our tests."], "values": {"largest_r_pm_per_V": 2.95, "largest_n3r_pm_per_V": 24.4, "largest_n3r_over_the_permittivity_along_the_field_pm_per_V": 0.66, "of_the_largest_r": {"light_polarised": "along [111]", "field": "along [111]", "electrons_part_pm_per_V": 0.56, "ions_part_pm_per_V": 2.38, "clamped_permittivity_along_the_field": 36.9, "vibrations_that_give_most": [{"frequency_cm-1": 149, "part_pm_per_V": 1.14, "kinetic_energy": "40% on Ca, 33% on Ta and 27% on O"}, {"frequency_cm-1": 67, "part_pm_per_V": 0.86, "kinetic_energy": "69% on Ta and 21% on Ca"}, {"frequency_cm-1": 138, "part_pm_per_V": -0.84, "kinetic_energy": "40% on Ta, 31% on Ca and 29% on O"}]}, "r_pm_per_V": {"r41": 2.55}, "electrons_parts_pm_per_V": {"r41": 0.49}, "ions_parts_pm_per_V": {"r41": 2.06}, "refractive_index": 2.023}, "structure": {"cell": {"a": 9.258}, "sites": [["Ca", "8c", 0.1408, 0.1408, 0.1408], ["Ta", "12e", 0.167, 0.5, 0], ["O", "2a", 0, 0, 0], ["O", "12d", 0.3621, 0, 0], ["O", "24f", 0.0239, 0.2866, 0.3278]], "relaxed_in": "r²SCAN", "starting_structure": "a calculated one from the Alexandria database"}, "ground_state": {"method": "r²SCAN", "program": "dft", "energy_above_hull_meV_per_atom": 117, "magnetic_order": "none"}, "notes_on_the_results": {"notes": ["The electrons' response keeps r²SCAN's own gap, which is about 3.3 eV on its k-mesh, though a mesh can miss the band edges. The cell is clamped, as above its acoustic resonances, so the part that a piezoelectric strain adds is left out.", "The product n³r is largest for about the same light and field as r.", "The ratio of n³r to the clamped permittivity along the field is largest for about the same light and field as r."]}, "run_times": {"this_property": ["r²SCAN DFPT Raman tensors and χ⁽²⁾ with their ground state (29 atoms, 2×2×2 k-mesh, 3×3×3 k-mesh for the density and further k-points of its own for the field's response): 3.3 min on 16 vCPUs (Intel Xeon).", "r²SCAN DFPT Γ-point phonons, permittivity and Born charges with their ground state (29 atoms, 3×3×3 k-mesh, further k-points of its own for the field's response): 67 s on 16 vCPUs (AMD EPYC).", "Together these used 70 vCPU-minutes."]}}